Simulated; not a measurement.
{"formula": "In5P3Te3", "space_group": "Pmm2", "property": "band gap", "method": {"name": "HSE06, without phonons or spin–orbit coupling, but for the values that name the coupling", "program": "dft", "known_error": "In our tests on 27 semiconductors to which it gave under 1 eV, HSE06 missed the measured gap by 0.2 eV on average."}, "notes": ["The change that spin–orbit coupling makes to the gap is from HSE06 made self-consistent with it.", "Coordinates of k are in the reciprocal axes of the conventional cell."], "caution": "Some of these results are doubtful; see the notes after them.", "structure": {"cell": {"a": 4.247, "b": 12.805, "c": 6.04}, "sites": [["In", "1a", 0, 0, 0], ["In", "2g", 0, 0.3297, 0.0368], ["In", "2h", 0.5, 0.1566, 0.4989], ["P", "1c", 0.5, 0, 0.7594], ["P", "2g", 0, 0.159, 0.2578], ["Te", "1b", 0, 0.5, 0.3113], ["Te", "2h", 0.5, 0.3465, 0.7314]], "relaxed_in": "r²SCAN+rVV10", "starting_structure": "a calculated one, made by putting other elements into a structure from the Materials Project or the Crystallography Open Database and relaxing it with the learned potential PET-OMat"}, "values": {"band_gap_eV": 0.31, "gap_type": "direct", "valence_top_at": "Γ", "conduction_bottom_at": "Γ", "least_direct_gap_eV": 0.31, "band_gap_with_spin_orbit_eV": 0.29, "least_direct_gap_with_spin_orbit_eV": 0.29}, "ground_state": {"method": "r²SCAN+rVV10", "program": "dft", "energy_above_hull_meV_per_atom": 17, "band_gap_eV": 0.0, "band_gap_with_spin_orbit_eV": 0.0, "magnetic_order": "none"}, "notes_on_the_results": {"notes": ["The valence bands are as high at the zone-boundary point k = (0, 0.5, 0), to within 0.01 eV.", "In so narrow a gap the coupling may have inverted the bands, which this calculation doesn't check.", "The remaining notes are on the crystal's structure and ground state.", "The ground state's bands, in r²SCAN+rVV10, touch or overlap only slightly, and that functional can close a real gap."]}, "run_times": {"this_property": ["HSE06 single point (11 atoms, 64 k-points): 23 s on 16 vCPUs (AMD EPYC).", "HSE06 single point with band energies, 7 runs (11 atoms): from 15 s (18 k-points, bands at 3 k-points) to 74 s (64 k-points, bands at 4 k-points) on 16 vCPUs, summing to 4.1 min.", "HSE06+SOC single point with band energies, 4 runs (11 atoms, 30 k-points): from 6.2 min (bands at 3 k-points) to 9.3 min (bands at 20 k-points) on 32 vCPUs (AMD EPYC), summing to 32 min.", "Together these used 18 vCPU-hours."]}}